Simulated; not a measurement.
{"formula": "ZrVRu2", "space_group": "Fm-3m", "property": "orbital make-up of the electronic states", "method": {"name": "r²SCAN, with Löwdin's projections of the states", "program": "our DFT code", "known_error": "In our tests on 61 crystals, our DFT code and VASP agreed within 0.05 eV on a centre and 1 point on a share nine times in ten, but another choice of orbitals often changes a share by 10 to 60% of itself, and typically moves a centre by 0.1 eV, or by 0.3 for an early metal's d and 0.7 for a metal's p."}, "notes": ["Our DFT code projects the states on free atoms' orbitals, made orthogonal by Löwdin's method, and our own script averages over energy, so counts and shares are approximate.", "A shell's centre is the mean energy of the middle 80% of its filled states, over all its element's atoms, and its marks are the means around their 10% and 90% points. Its count includes its share of the bonds, so a formally empty shell has one too.", "Energies are from the Fermi level, and states are counted down to −12 eV, or −17 for Zr 4d and V 3d. A shell may have gaps between its marks, so its centre is a mean and needn't be a level. Weight in a distant band can pull a mark far out, and the centre too.", "Densities of states are of both spins, and are converged to about 5%, except beside narrow peaks and in dips. Those at the Fermi level are averaged over about 0.1 eV, so beside a steep edge they take in its tail.", "The rest of the states lies in shells that aren't named, such as most elements' outer s, or in no orbital, as between the atoms. Most metals' empty p shells aren't projected on, so their neighbours' counts and shares take in part of that weight.", "The remaining notes are on the crystal's structure and ground state.", "r²SCAN can give a metal moments that are too large, or that the real one lacks, and can choose the wrong order."], "caution": "The crystal's structure or ground state is in some doubt; see the notes after the results.", "values": {"filled_shells": {"Zr 4d": {"electrons_per_atom": 3.0, "centre_eV": -3.24, "lower_mark_eV": -4.9, "upper_mark_eV": -1.2}, "V 3d": {"electrons_per_atom": 3.7, "centre_eV": -2.3, "lower_mark_eV": -4.3, "upper_mark_eV": -0.4}, "Ru 4d": {"electrons_per_atom": 7.4, "centre_eV": -2.97, "lower_mark_eV": -4.6, "upper_mark_eV": -1.4}}, "states_at_the_fermi_level_per_eV_per_atom": 0.55, "mean_states_per_eV_per_atom_in_ranges_from_the_fermi_level": {"−1.5 to 0 eV": 0.62, "−0.3 to 0 eV": 0.74, "0 to 0.3 eV": 0.83, "0 to 1.5 eV": 1.31}, "shares_at_the_fermi_level_percent": {"V 3d": 44, "Ru 4d": 35, "Zr 4d": 10, "the rest": 11}, "states_at_the_fermi_level_per_eV_per_atom_of_its_element": {"Zr 4d": 0.21, "V 3d": 0.96, "Ru 4d": 0.39}}, "structure": {"cell": {"a": 6.273}, "sites": [["Zr", "4a", 0, 0, 0], ["V", "4b", 0.5, 0.5, 0.5], ["Ru", "8c", 0.25, 0.25, 0.25]], "relaxed_in": "r²SCAN", "starting_structure": "a calculated one from the Alexandria database"}, "ground_state": {"method": "r²SCAN", "program": "our DFT code", "energy_above_hull_meV_per_atom": 111, "magnetic_order": "antiferromagnetic"}, "notes_on_the_results": {"notes": ["Within 1.5 eV of the Fermi level the density of states, per eV and atom and averaged over about 0.1 eV, is highest (1.83) at +0.70 eV. Within 1.5 eV of the Fermi level it is lowest (0.22) at −0.50 eV.", "The remaining notes are on the crystal's structure and ground state.", "In its magnetic order, a distortion strains the crystal by up to 0.9%, which is averaged out in the structure that is given."]}, "run_times": {"this_property": ["Our DFT code, r²SCAN single point with density of states (16 atoms, 7×7×7 k-mesh, 12×12×12 k-mesh for the density of states, spin-polarised): 77 s on 16 vCPUs (Intel Xeon)."]}}